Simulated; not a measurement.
{"property": "binding of a point defect to a dislocation", "host": "Si", "host_structure": "diamond-cubic", "dislocation": "Frank partial of interstitial type", "burgers_vector": "1/3⟨111⟩, 3.14 Å long", "line": "⟨110⟩", "fault_plane": "{111}", "form": "5/7 ring, with every atom fourfold (rings as seen along the line)", "defect": "W in place of Si", "series": ["Substitutes for Si, and its vacancy, at the Frank partial of interstitial type in Si, by defect", "W in place of Si at the dislocations of Si, by dislocation", "Substitutional W at the Frank partial of interstitial type in diamond-cubic elements, by host"], "definition": "The defect's energy in the perfect crystal less that at its best place found at the core, each over the same cell without it, so that a positive value means attraction. The defect is defined by the atoms added and removed, and may take any shape. The main value has the Fermi level at the middle of each method's own gap, and on each side the charge that HSE06 makes stable there, among those found. The cores' own bands keep their filling.", "cell": "A periodic cell of 624 atoms, 15.4 Å long along the line, has two straight dislocations of opposite sign, joined by a ribbon of extrinsic stacking fault. Each lies 19 Å from the nearest other, and the cell was strained to cancel its mean stress, except along the line. One dislocation takes the defect.", "method": "Plane-wave PAW DFT in our DFT code, at 0 K, with no vibrations or spin–orbit coupling. Every run has a cutoff of 330 eV (the middle of its fade, and below the program's default for many elements) and Gaussian smearing of 0.01 eV. r²SCAN relaxed the structures, at its own lattice. The values in HSE06 and a dielectric-dependent r²SCAN hybrid (8.5% exact exchange, which is 1/ε∞ in r²SCAN) are single points on those. Each supercell's energy follows our DFT code's search for lower electronic states, magnetic ones included. The reference is a perfect supercell of 576 atoms with the same length along the line. Forces are under 0.02 eV/Å, at the k-point (¼, ¼, ¼). Charged cells have Kumagai and Oba's correction, with r²SCAN's static permittivity (a mean of 11.7), and the two cells are aligned by the potential at the atoms farthest from the cores. A charge counts only where our own test finds its carriers bound to the defect, and not spread through the cell or along a core. A carrier that only a hybrid's own relaxation would trap is missed.", "search": "At the core the learned potential PET-MAD made 66 relaxations, from unlike sites and from random leaps. At each charge of the main search another learned potential relaxed 46 starts. DFT relaxed 23 structures: the lowest of those and some sites picked for their strain or bonding, and at other charges its own lowest and some with a bond opened. The perfect crystal was searched likewise, with 14 in DFT.", "known_errors": "This kind of calculation missed its small check against measurements. In Si, r²SCAN binds neutral O 44% and neutral B 90% more strongly than measured, and neutral Au 53% more weakly, though measurements average over sites. A weaker check of sites, mostly against images of nitride alloys, passed with 9 of 10: in eight cases in GaN, AlN and diamond (four from one experiment) r²SCAN puts the solute on the observed side of the core, as its size alone would, and in GaN it picks the dislocation that gathers more Al, but not the one that gathers more Mg. Binding energies in other hosts, and the charge levels, are unchecked. In 15 repeats, a cell with 1.8 times the atoms changed r²SCAN's binding by 0.025 eV (3%) on average, and by up to 0.08 eV (20%) for a charged dopant in GaAs. In 5, a longer line changed it by 0.016 eV (1%) on average. In 29 random cases, two searches from different seeds, one twice as wide and neither with exchanges of atoms, gave main values within 0.05 eV in 25. For a vacancy and an interstitial in SiC they differed by 0.6 and 0.7 eV (19 and 66%). In 6 cases the energy at some charge differed by over 0.1 eV, so the other charges and the levels are less sure. On 67 bindings in 14 semiconductors, r²SCAN in VASP differed by 0.024 eV (2%) on average, and at most by 0.18 eV (43%), for Cu in InP. That leaves out five in which VASP ended in another spin state, and those in which it gave no value. In 58 tests of r²SCAN, PBEsol and RPBE on small cells, these settings gave forces within 0.5% of those at 600 eV with the default cores.", "charge": {"at_the_core": 0, "in_the_perfect_crystal": 0}, "binding_energy_eV": {"r²SCAN": 1.53, "HSE06": 1.61, "dielectric-dependent r²SCAN hybrid": 1.47}, "agreement": "All find attraction. They span 0.14 eV, or 9% of their mean size.", "by_charge": {"+2": {"r²SCAN at the core": "leaves holes in a band", "r²SCAN in the perfect crystal": "9 Si at 2.40–2.87 Å, 0.0 μB, and metastable, as freeing carriers to a band gains 0.95 eV"}, "+1": {"r²SCAN at the core": "6 Si at 2.41–2.64 Å, 1.0 μB", "r²SCAN in the perfect crystal": "9 Si at 2.41–2.91 Å, 1.0 μB, and metastable, as freeing carriers to a band gains 0.79 eV"}, "0": {"r²SCAN at the core": "6 Si at 2.38–2.62 Å, 0.0 μB", "r²SCAN in the perfect crystal": "4 Si at 2.44 Å, 2.0 μB", "binding_eV": {"r²SCAN": 1.53, "HSE06": 1.61}}, "−1": {"r²SCAN at the core": "5 Si at 2.34–2.55 Å, 1.0 μB, but not stable while the clean core is neutral, so the core itself may hold these carriers", "r²SCAN in the perfect crystal": "4 Si at 2.41 Å, 1.0 μB"}, "−2": {"r²SCAN at the core": "7 Si at 2.28–2.81 Å, 0.0 μB, but not stable while the clean core is neutral, so the core itself may hold these carriers", "r²SCAN in the perfect crystal": "4 Si at 2.39 Å, 0.0 μB, and metastable, as freeing carriers to a band gains 0.25 eV"}}, "charge_levels": {"about": "Transitions between the charges that count, in eV above the perfect crystal's valence edge, so with no shallow, hydrogen-like ones. HSE06 has only the charges that r²SCAN makes stable, or nearly so, in or near its gap, at the core or in the crystal. The core's are given only within the window in which the clean core stays neutral, as judged by the clean array's bands and by opening a bond to trap two carriers.", "r²SCAN": {"crystal's_gap": 0.77, "in_the_perfect_crystal": "none found", "window": [0.16, 0.42], "at_the_core": {"+1/0": 0.2}, "binding_eV_with_the_Fermi_level_at_the_window's_ends": [1.57, 1.53]}, "HSE06": {"crystal's_gap": 1.15, "in_the_perfect_crystal": {"0/−1": 1.11}, "window": [0.19, 0.8], "at_the_core": {"+1/0": 0.35}, "binding_eV_with_the_Fermi_level_at_the_window's_ends": [1.76, 1.61]}}, "by_place": {"about": "r²SCAN's binding at each unlike place that it relaxed, with the charge 0 there and in the perfect crystal.", "columns": ["x from the core's middle (Å)", "y", "the clean site's volume (% over the crystal's)", "nearest atoms", "binding (eV)"], "rows": [[-1.2, -1.0, 5.0, "6 Si at 2.38–2.62 Å, with 0 μB, for 2 in the crystal", 1.53], [-2.5, -0.1, 4.7, "5 Si at 2.36–2.56 Å, with 0 μB, for 2 in the crystal", 1.52], [-1.4, -1.0, 5.0, "6 Si at 2.41–2.73 Å", 1.43], [-0.4, 1.1, -3.9, "6 Si at 2.38–2.85 Å, with 0 μB, for 2 in the crystal", 1.39], [-0.5, -0.8, -2.9, "6 Si at 2.42–2.55 Å, with 0 μB, for 2 in the crystal", 1.22], [2.4, 1.6, -11.9, "7 Si at 2.42–2.63 Å, with 0 μB, for 2 in the crystal", 0.99], [-2.8, 2.3, 10.2, "4 Si at 2.44–2.59 Å", 0.45], [8.1, 10.1, 0.0, "4 Si at 2.43–2.46 Å", 0.0, "between the dislocations"]]}, "structures_in_r²SCAN": {"about": "Of the main states. Atoms are given in Å from the guest, with z along the line, and at the core y normal to {111}. The crystal's nearest neighbours are 2.36 Å apart. A Löwdin charge depends on its basis, and suits only a comparison of the two places.", "clean_core": {"period_ang": 3.85, "in_7.70_ang_of_line": {"rings_of_3_4_5_or_7_atoms": {"5": 4, "7": 6}, "atoms_without_their_four_usual_neighbours": {}}, "shortest_and_longest_bonds_ang": {"Si–Si": [2.26, 2.54]}, "least_and_greatest_bond_angle_deg": [86, 133]}, "at_the_core": {"ang_from_the_core's_middle": 1.6, "side": "away from the extra half-plane (stretched)", "clean_site's_Voronoi_volume_percent_over_the_crystal's": 5.0, "clean_site's_neighbours": {"Si": 4}, "electron's_potential_energy_at_the_clean_site_over_the_far_atoms'_eV": -0.25, "nearest_atoms": "6 Si at 2.38–2.62 Å", "ang_off_its_site": 0.94, "host_atoms_that_moved_over_0.3_bonds": 2, "Lowdin_charge_e": 0.19, "moment_added_to_the_cell_muB": 0.0, "atoms": ["W 0.00 0.00 0.00", "Si -1.58 1.09 1.41", "Si 1.64 1.83 0.01", "Si 0.85 0.33 2.34", "Si -1.77 1.00 -1.49", "Si 1.23 0.53 -2.17", "Si -0.44 -2.56 0.32", "Si -0.74 -0.22 -3.31", "Si 2.84 -1.09 2.05", "Si 2.98 -1.08 -1.89", "Si 0.47 -3.69 -1.63", "Si 4.05 -0.59 0.10", "Si -1.63 3.45 -1.80", "Si -2.74 -3.23 0.23"]}, "in_the_perfect_crystal": {"nearest_atoms": "4 Si at 2.44 Å", "ang_off_its_site": 0.0, "host_atoms_that_moved_over_0.3_bonds": 0, "Lowdin_charge_e": 0.45, "moment_added_to_the_cell_muB": 2.0, "guest's_Hirshfeld_moment_muB": 1.46, "relaxation_volume_from_the_cell's_pressure_ang3": 6.2, "atoms": ["W 0.00 0.00 0.00", "Si 1.15 -0.82 -1.99", "Si 1.15 -0.82 1.99", "Si 0.00 2.44 0.00", "Si -2.30 -0.81 0.00", "Si -0.01 0.00 3.87", "Si -0.01 0.00 -3.87", "Si -1.12 3.16 1.94", "Si 3.36 0.00 1.93", "Si 2.24 3.16 0.00", "Si -3.36 0.00 1.94", "Si -3.36 0.00 -1.94", "Si -1.12 3.16 -1.94", "Si -2.23 -3.17 0.00", "Si 1.12 -3.17 1.93", "Si 1.12 -3.17 -1.93", "Si 3.36 0.00 -1.93"]}}, "run_times": ["r²SCAN relaxation of the host alone in the dipole's cell, with a search for lower electronic states, in our DFT code (624 atoms): 403 s on 32 vCPUs (AMD EPYC).", "a search of a defect's sites and shapes, with the learned potential PET-MAD, 2 runs (576 to 624 atoms): 308 to 404 s each on 16 vCPUs (AMD EPYC, Intel Xeon).", "r²SCAN relaxation of the defect in the dipole's cell, with a search for lower electronic states, in our DFT code, 23 runs (624 atoms): 56 to 314 s each on one H100.", "relaxations with a learned potential, and not DFT, 10 runs (576 to 624 atoms): 5 to 13 s each on one shared H100.", "r²SCAN relaxation of the host after the guest has left, in the dipole's cell, with a search for lower electronic states, in our DFT code, 5 runs (624 atoms): 32 to 50 s each on one H100.", "HSE06 single point of the defect in the dipole's cell, with a search for lower electronic states, in our DFT code, 4 runs (624 atoms): 81 to 249 s each on one H100.", "HSE06 single point of the host alone in the dipole's cell, with a search for lower electronic states, in our DFT code (624 atoms): 51 s on one H200.", "r²SCAN relaxation of carriers that the clean core traps, in the dipole's cell, with a search for lower electronic states, in our DFT code, 2 runs (624 atoms): 420 to 443 s each on 32 vCPUs (AMD EPYC).", "dielectric-dependent r²SCAN hybrid single point of the defect in the dipole's cell, with a search for lower electronic states, in our DFT code (624 atoms): 248 s on one H100.", "dielectric-dependent r²SCAN hybrid single point of the host alone in the dipole's cell, with a search for lower electronic states, in our DFT code (624 atoms): 70 s on one H100.", "r²SCAN relaxation of the host alone in the perfect supercell, with a search for lower electronic states, in our DFT code (576 atoms): 321 s on 32 vCPUs (AMD EPYC).", "r²SCAN relaxation of the defect in the perfect supercell, with a search for lower electronic states, in our DFT code, 14 runs (576 atoms): 43 to 161 s each on one H100.", "HSE06 single point of the defect in the perfect supercell, with a search for lower electronic states, in our DFT code, 3 runs (576 atoms): 59 to 161 s each on one H100.", "HSE06 single point of the host alone in the perfect supercell, with a search for lower electronic states, in our DFT code (576 atoms): 47 s on one H100.", "dielectric-dependent r²SCAN hybrid single point of the defect in the perfect supercell, with a search for lower electronic states, in our DFT code (576 atoms): 68 s on one H100.", "dielectric-dependent r²SCAN hybrid single point of the host alone in the perfect supercell, with a search for lower electronic states, in our DFT code (576 atoms): 56 s on one H200."]}